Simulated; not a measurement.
{"formula": "Mn2NbV3(PO4)6", "space_group": "P1", "property": "refractive index and optical absorption", "method": {"name": "r²SCAN+U by independent particles, moved to HSE06's gap, without excitons, local fields, phonons or spin–orbit coupling", "program": "dft", "known_error": "We have no test on magnets, and in our tests on 54 other crystals with direct gaps over 1.2 eV, it missed the refractive index measured below the gap by 3% on average."}, "notes": ["In a magnet one shift for all transitions is crude, and those within an ion's own shell, which colour many such crystals, are missing.", "The onsets share the error of HSE06's gap. In our tests on 44 magnetic insulators of 3d metals, HSE06 missed the measured gap, mostly an edge of absorption, by 0.7 eV on average, and was usually too wide.", "The remaining notes are on the crystal's structure and ground state.", "In our tests on oxides, the gap in r²SCAN with a U missed measured ones by 0.5 eV on average, and was about as often too wide as too narrow.", "r²SCAN+U can choose the wrong magnetic order, or give one to a crystal that really has none.", "With a U, an order of the d orbitals can distort a crystal far more than it really does."], "caution": "The crystal's structure or ground state is in some doubt; see the notes after the results.", "values": {"refractive_index_at_long_wavelengths": 1.79, "electronic_permittivity": 3.2, "refractive_index_at_589_nm": 1.84, "refractive_index_at_589_nm_by_polarisation": {"at 42° from c": 1.8, "at 49° from c": 1.82, "at 32° from b": 1.9}, "birefringence_at_long_wavelengths": 0.071, "birefringence_at_589_nm": 0.094, "abbe_number": null, "onset_of_direct_absorption_at_1_per_μm_eV": 2.78, "onset_above_band_gap_eV": 0.09, "onset_of_direct_absorption_at_10_per_μm_eV": 3.02, "direct_absorption_at_589_nm_per_μm": 0, "efficiency_of_an_ideal_solar_cell_0.5_μm_thick_by_direct_absorption_percent": 6.3}, "structure": {"cell": {"a": 8.579, "b": 8.595, "c": 8.612, "alpha": 119.6, "beta": 90.27, "gamma": 119.86}, "sites": [["Mn", "1a", 0, 0, 0], ["Mn", "1a", 0.4971, 0.0063, 0.5045], ["Nb", "1a", 0.8531, 0.2975, 0.1502], ["V", "1a", 0.1392, 0.7205, 0.8632], ["V", "1a", 0.3531, 0.2908, 0.6462], ["V", "1a", 0.6396, 0.7273, 0.3638], ["P", "1a", 0.0398, 0.8099, 0.2591], ["P", "1a", 0.2512, 0.5102, 0.4677], ["P", "1a", 0.448, 0.2189, 0.9624], ["P", "1a", 0.5347, 0.7955, 0.0449], ["P", "1a", 0.7434, 0.513, 0.5526], ["P", "1a", 0.9562, 0.2188, 0.7533], ["O", "1a", 0.0552, 0.8374, 0.0962], ["O", "1a", 0.0863, 0.3383, 0.2684], ["O", "1a", 0.1139, 0.1947, 0.699], ["O", "1a", 0.1823, 0.6181, 0.6181], ["O", "1a", 0.2321, 0.97, 0.4172], ["O", "1a", 0.2573, 0.0341, 0.9413], ["O", "1a", 0.303, 0.3771, 0.4921], ["O", "1a", 0.3833, 0.8275, 0.0098], ["O", "1a", 0.4113, 0.6869, 0.4491], ["O", "1a", 0.4437, 0.1877, 0.7703], ["O", "1a", 0.4909, 0.4339, 0.1202], ["O", "1a", 0.5069, 0.5888, 0.8864], ["O", "1a", 0.554, 0.8297, 0.2398], ["O", "1a", 0.5835, 0.3247, 0.5565], ["O", "1a", 0.6122, 0.2002, 0.0111], ["O", "1a", 0.6859, 0.6316, 0.5122], ["O", "1a", 0.7352, 0.9882, 0.0734], ["O", "1a", 0.7618, 0.0444, 0.5948], ["O", "1a", 0.8109, 0.401, 0.3889], ["O", "1a", 0.883, 0.8283, 0.3225], ["O", "1a", 0.9078, 0.6823, 0.742], ["O", "1a", 0.9327, 0.1831, 0.9178], ["O", "1a", 0.9876, 0.5778, 0.19], ["O", "1a", 0.9973, 0.4402, 0.826]], "relaxed_in": "r²SCAN+U (U = 1.7 eV on Mn and 1 eV on V)", "starting_structure": "a calculated one from the Materials Project"}, "ground_state": {"method": "r²SCAN+U", "program": "dft", "energy_above_hull_meV_per_atom": 15, "magnetic_order": "antiferromagnetic"}, "notes_on_the_results": {"notes": ["Every transition is moved up by 1.20 eV, which makes the least direct gap 2.70 eV, as in HSE06. That is also its band gap, to within 0.02 eV.", "The transition across r²SCAN+U's least direct gap is forbidden or nearly so: its Kane energy 2|p|²/m is under 0.01 eV. No transition at that point up to 3.0 eV higher has a mean Kane energy of 1 eV.", "Some polarisation reaches 1 per μm at 2.72 eV, and at 2.82 eV all of them do, a spread of 0.10 eV. The first polarisation lies at 44° from c and the last at 25° from b, 68° apart.", "Up to 10 eV, the mean ε₂, smoothed by 0.1 eV, has peaks of 0.91 at 3.1 eV, 1.9 at 5.2 eV and 1.5 at 6.4 eV.", "The mean index rises by 0.0630 from 656 to 486 nm, for an Abbe number of 13.3, which doesn't count, since the crystal absorbs at or near those wavelengths.", "Sunlight (AM1.5G) offers 4.1 mA/cm² above the band gap of 2.69 eV, of which a film 500 nm thick on a mirror, with no reflection at its front, absorbs 2.9. With only the radiative loss of a perfect absorber with that gap, a film's efficiency would be 6.3%.", "The remaining notes are on the crystal's structure and ground state.", "The crystal's relaxation began in space group R3 with 36 atoms in the primitive cell, and didn't keep that symmetry."]}, "run_times": {"this_property": ["HSE06 single point with band energies (72 atoms, 4 k-points, bands at 5 k-points, spin-polarised): 2.9 min on 32 vCPUs (AMD EPYC).", "r²SCAN+U single point with independent-particle optics (72 atoms, 60 k-points, 30-point k-mesh for the optics, 516 bands, k·p interpolation between the k-points, spin-polarised): 11 min on 16 vCPUs (AMD EPYC).", "r²SCAN+U single point with independent-particle optics (72 atoms, 60 k-points, 1 k-point for the optics, 158 empty bands, spin-polarised): 39 min on 16 vCPUs (AMD EPYC).", "Together these used 15 vCPU-hours."]}}